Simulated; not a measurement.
{"formula": "GeSb4Te6S", "space_group": "P-3m1", "property": "phonon spectrum", "method": {"name": "harmonic phonons by finite displacements in r²SCAN+rVV10", "program": "The DFT code for the forces and phonopy 4.13 for the interpolation, with our own scripts for the force constants and sums", "known_error": "In our tests of r²SCAN on insulators without moments, the highest optical frequency at Γ, without any longitudinal shift, was typically 1.3% from the measured one (91 crystals) and the entropy at 298 K 1.2% (62), with nine in ten within about 6 and 4%, but one soft polar mode was 30% too low."}, "notes": ["The force constants are from frozen waves at 4 distinct wavevectors, on a superlattice that is at least 8 Å across.", "The LO–TO splitting is from Born charges and ε∞ found by perturbation theory with r²SCAN.", "The optical frequencies at Γ are without the shift of the longitudinal modes.", "The sums over the modes are given whether or not the crystal survives to each temperature, and leave out anharmonicity and thermal expansion.", "An instability between the calculated wavevectors could be missed, as could a weak one to a uniform strain.", "The Debye temperature is that of a Debye spectrum with the same mean frequency, and can lie far from the usual one, which rests on the sound waves.", "The dispersion's lines are in the reciprocal axes of the conventional cell, and run from Γ up to the wave that doubles the primitive cell. A point with * is interpolated, which is least sure for the lowest branches, and can make a real mode imaginary. At ζ = 0 the longitudinal modes have their shift for that direction. On a superlattice under 10 Å across, a low mode with * can be off by half or more, as one was in our test of HfVGe.", "The values leave out spin–orbit coupling.", "The remaining notes are on the crystal's structure and ground state.", "Without spin–orbit coupling, a narrow gap in r²SCAN+rVV10 of a compound of Sb, Te, Hg or Tl can be too wide as well as too narrow.", "With spin–orbit coupling a gap in r²SCAN+rVV10 is usually too narrow, so it needn't be nearer the real one than the gap without."], "caution": "Some of these results are doubtful; see the notes after them.", "structure": {"cell": {"a": 4.217, "c": 23.745}, "sites": [["Ge", "1a", 0, 0, 0], ["Sb", "2d", "1/3", "2/3", 0.1566], ["Sb", "2d", "1/3", "2/3", 0.4313], ["Te", "2c", 0, 0, 0.229], ["Te", "2d", "1/3", "2/3", 0.6412], ["Te", "2d", "1/3", "2/3", 0.9288], ["S", "1b", 0, 0, 0.5]], "relaxed_in": "r²SCAN+rVV10", "starting_structure": "a calculated one, made by putting other elements into a structure from the Materials Project or the Crystallography Open Database and relaxing it with the learned potential PET-OMat"}, "values": {"has_imaginary_modes": false, "highest_frequency_cm-1": 227, "optical_frequencies_at_gamma_cm-1": [14, 14, 25, 34, 34, 40, 40, 43, 43, 49, 66, 68, 68, 80, 80, 91, 104, 104, 107, 107, 117, 117, 120, 120, 120, 147, 163, 166, 166, 174, 178, 184, 218], "highest_longitudinal_frequency_at_gamma_cm-1": 227, "frequencies_at_zone_boundary_cm-1": {"A": [9, 9, 12, 12, 15, 18, 35, 35, 40, 40, 49, 49, 50, 65, 68, 68, 76, 76, 92, 105, 105, 108, 108, 116, 116, 120, 120, 120, 158, 163, 166, 166, 175, 178, 184, 226], "M": [25, 36, 44, 52, 52, 56, 57, 58, 59, 66, 67, 73, 76, 78, 80, 83, 85, 86, 91, 94, 102, 105, 107, 109, 110, 111, 113, 116, 116, 132, 153, 154, 155, 163, 168, 171], "L": [26, 36, 44, 51, 51, 56, 57, 59, 59, 67, 67, 73, 74, 78, 80, 84, 84, 87, 92, 94, 102, 104, 107, 109, 110, 111, 113, 116, 116, 131, 153, 154, 155, 163, 168, 171]}, "dispersion_cm-1": {"(ζ, 0, 0)": {"ζ = 0": [0, 0, 0, 14, 14, 25, 34, 34, 40, 40, 43, 49, 66, 68, 68, 77, 80, 91, 104, 104, 107, 107, 117, 117, 119, 120, 120, 136, 147, 163, 166, 174, 178, 184, 184, 218], "ζ = 1/4*": [33, 41, 43, 47, 47, 49, 51, 51, 61, 67, 70, 72, 79, 80, 82, 89, 96, 98, 101, 102, 102, 104, 106, 117, 119, 125, 126, 138, 143, 149, 151, 154, 156, 162, 179, 190], "ζ = 1/2": [25, 36, 44, 52, 52, 56, 57, 58, 59, 66, 67, 73, 76, 78, 80, 83, 85, 86, 91, 94, 102, 105, 107, 109, 110, 111, 113, 116, 116, 132, 153, 154, 155, 163, 168, 171]}, "(ζ, ζ, 0)": {"ζ = 0": [0, 0, 0, 14, 14, 25, 34, 34, 40, 40, 43, 49, 66, 68, 68, 77, 80, 91, 104, 104, 107, 107, 117, 117, 119, 120, 120, 136, 147, 163, 166, 174, 178, 184, 184, 218], "ζ = 1/3*": [44, 44, 48, 48, 56, 56, 60, 62, 65, 80, 80, 82, 92, 92, 95, 96, 96, 97, 99, 99, 99, 105, 106, 106, 112, 112, 115, 115, 119, 121, 121, 132, 132, 148, 148, 160], "ζ = 1/2": [25, 36, 44, 52, 52, 56, 57, 58, 59, 66, 67, 73, 76, 78, 80, 83, 85, 86, 91, 94, 102, 105, 107, 109, 110, 111, 113, 116, 116, 132, 153, 154, 155, 163, 168, 171]}, "(0, 0, ζ)": {"ζ = 0": [0, 0, 0, 14, 14, 25, 34, 34, 40, 40, 43, 43, 49, 66, 68, 68, 80, 80, 92, 104, 104, 107, 107, 117, 117, 120, 120, 120, 158, 163, 166, 166, 175, 178, 184, 227], "ζ = 1/4*": [6, 6, 8, 13, 13, 23, 35, 35, 40, 40, 46, 46, 50, 66, 68, 68, 79, 79, 92, 105, 105, 108, 108, 117, 117, 120, 120, 120, 158, 163, 166, 166, 175, 178, 184, 227], "ζ = 1/2": [9, 9, 12, 12, 15, 18, 35, 35, 40, 40, 49, 49, 50, 65, 68, 68, 76, 76, 92, 105, 105, 108, 108, 116, 116, 120, 120, 120, 158, 163, 166, 166, 175, 178, 184, 226]}}, "density_of_states": {"bin_width_cm-1": 20, "percent_of_modes": [0, 4, 18, 14, 17, 20, 9, 11, 6, 1, 0, 0]}, "mean_frequency_cm-1": 97, "mean_frequency_by_element_cm-1": {"Ge": 95, "Sb": 91, "Te": 93, "S": 148}, "debye_temperature_of_the_mean_frequency_K": 186, "widest_gap_cm-1": 0, "zero_point_energy_meV_per_atom": 18.1, "vibrational_free_energy_meV_per_atom": {"50 K": 17, "100 K": 9, "200 K": -22, "298 K": -65, "600 K": -240, "1000 K": -532}, "vibrational_entropy_J_per_K_mol_atoms": {"50 K": 8.7, "100 K": 21.1, "200 K": 36.8, "298 K": 46.4, "600 K": 63.7, "1000 K": 76.4}, "isochoric_heat_capacity_J_per_K_mol_atoms": {"50 K": 13.9, "100 K": 20.9, "200 K": 23.8, "298 K": 24.4, "600 K": 24.8, "1000 K": 24.9}, "isochoric_specific_heat_at_298_K_J_per_g_K": 0.216, "mean_on_site_force_constant_N_per_m": {"Ge": 43, "Sb": 73, "Te": 72, "S": 44}, "rms_displacement_along_one_axis_at_298_K_Å": {"Ge": 0.132, "Sb": 0.127, "Te": 0.106, "S": 0.141}, "rms_displacement_along_one_axis_at_0_K_Å": {"Ge": 0.053, "Sb": 0.044, "Te": 0.041, "S": 0.064}, "rms_displacement_by_axis_at_298_K_Å": {"Ge": {"c": 0.151, "perpendicular to c": 0.122}, "Sb": {"c": 0.145, "perpendicular to c": 0.116}, "Te": {"c": 0.118, "perpendicular to c": 0.1}, "S": {"c": 0.128, "perpendicular to c": 0.147}}}, "ground_state": {"method": "r²SCAN+rVV10", "program": "dft", "energy_above_hull_meV_per_atom": 18, "magnetic_order": "none"}, "notes_on_the_results": {"notes": ["The zone's boundary is listed only where a wave doubles the cell. The softest mode there has 50% of its kinetic energy on Te, 37% on Sb and 13% on Ge, and moves the atoms mostly perpendicular to c.", "The spectrum has no gap wider than 6 cm⁻¹.", "The displacements are rough, since they rest on long waves that slide layers, chains or molecules past one another."]}, "run_times": {"this_property": ["r²SCAN+rVV10 single point, 47 runs: from 8 s (12 atoms, 200 k-points) to 77 s (24 atoms, 100 k-points) on 16 vCPUs (AMD EPYC), summing to 40 min.", "r²SCAN DFPT permittivity and Born charges with their ground state (12 atoms, 144 k-points, 441-point k-mesh for the density and further k-points of its own for the field's response): 97 s on 16 vCPUs (AMD EPYC).", "phonopy, phonon spectrum and thermal properties from given force constants (12 atoms): 3 s on 4 vCPUs (AMD EPYC).", "phonopy, phonon density of states from given force constants (12 atoms): 2 s on 4 vCPUs (AMD EPYC).", "phonopy, phonon dispersion from given force constants (12 atoms): 2 s on 4 vCPUs (AMD EPYC).", "Together these used 11 vCPU-hours."]}}